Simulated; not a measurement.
{"formula": "La8MgCu2", "space_group": "C2/m", "property": "optical response and colour of a metal", "method": {"name": "r²SCAN", "program": "dft", "known_error": "In our tests on 21 metals, its reflectance near 633 nm missed the measured one by 4 percentage points in the median, but by 19 to 28 in copper, TiN and AuAl₂, and in an earlier test by 38 in VN."}, "notes": ["The spectrum is that of independent particles, without local fields or spin–orbit coupling. The free electrons' damping isn't calculated, but taken as 0.1 eV. The transitions between bands are smeared by 0.1 eV, and their lifetimes, which would smooth peaks and dips, are left out.", "A reflectance is a flat surface's at normal incidence, and the colour is that of its mirror reflection in daylight. They and ε are means over polarisations. The film is free-standing and has that mean ε, and the sunlight is AM1.5G. The sphere is far smaller than the wavelength, and a value for a range is a mean over photon energy.", "r²SCAN misplaces the f levels of La, so the transitions from or to them are unreliable.", "The lowest plasmon is taken as the first energy at which ε₁ rises through zero with an ε₂ under 2, or under 5 if that zero is sharp. The strongest peak of energy loss can lie far higher. Over 8 eV ε₁ often grazes zero, so the plasmon can be many eV wide, and another zero could have counted. Its energy hasn't been tested against measurement."], "caution": "The crystal's structure or ground state is in some doubt; see the notes after the results.", "structure": {"cell": {"a": 18.809, "b": 5.224, "c": 7.553, "beta": 111.4}, "sites": [["La", "4i", 0.0905, 0, 0.4798], ["La", "4i", 0.1796, 0, 0.9979], ["La", "4i", 0.31, 0, 0.673], ["La", "4i", 0.4673, 0, 0.2408], ["Mg", "2a", 0, 0, 0], ["Cu", "4i", 0.3221, 0, 0.2994]], "relaxed_in": "r²SCAN", "starting_structure": "a calculated one from the Alexandria database"}, "values": {"unscreened_plasma_energy_of_free_electrons_eV": 2.74, "least_unscreened_plasma_energy_over_polarisations_eV": 2.43, "polarisation_of_plasmon_and_onset": "in the direction in which the crystal conducts best", "lowest_plasmon_eV": 10.54, "interband_onset_eV": null, "reflectance_percent": {"450 nm": 62, "550 nm": 68, "633 nm": 68, "650 nm": 68}, "permittivity_at_633_nm": {"ε1": -13, "ε2": 22}, "interband_ε2": {"0.5 eV": 93, "0.75 eV": 65, "1 eV": 47, "1.25 eV": 40, "1.5 eV": 33, "2 eV": 21, "3 eV": 8.4, "5 eV": 3.8}, "plasmonic_quality_−ε1/ε2_at_633_nm": 0.58, "colour_CIELAB": {"L*": 86, "a*": -2, "b*": 5, "C*": 5}, "sunlight_absorbed_by_an_opaque_piece_percent": 33, "daylight_through_a_10_nm_film_percent": 23, "width_of_hyperbolic_range_eV": 0.0, "absorption_of_a_small_sphere_in_water_um2_per_um3": {"400 to 700 nm": 19, "700 to 1350 nm": 3.9}, "mean_interband_ε2_from_800_to_2500_nm": 52}, "ground_state": {"method": "r²SCAN", "program": "dft", "energy_above_hull_meV_per_atom": 29, "magnetic_order": "none"}, "notes_on_the_results": {"notes": ["The free electrons' plasma energy is 2.74 eV (3.0 along b, 2.8 at 37° from c and 2.4 at 16° from a). The plasmon is given for light polarised in the direction in which the crystal conducts best. With the transitions between bands, the lowest plasmon lies at 10.54 eV, where that polarisation's ε₁ rises through zero and ε₂, with the free electrons' part, is 0.45.", "For light polarised in the direction in which the crystal conducts best, the ε₂ of the transitions between bands is already over 1 at 0.3 eV, the lowest energy that is looked at, so no onset is given. A clear window, in which it stays under 1 just above the plasmon, is looked for only where the plasmon lies under 5 eV.", "At 633 nm, depending on the polarisation, the reflectance runs from 66 to 69%, a contrast of 3 points.", "The absorption of a small sphere of it in water has no strong, clear peak between 0.5 and 5 eV, but rises to 137 μm² per μm³ by 5 eV. The sphere's plasmon needs ε₁ near −3.5 and a small ε₂.", "From 0.40 eV to 0.50 eV, ε₁ is negative for one polarisation and positive for another. But to count as hyperbolic it has to be larger in size than ε₂ in both, and no such range is 0.05 eV wide. Within that stretch it comes nearest at 0.44 eV, where ε is −18 + 102i along b and 2.1 + 119i at 23° from a.", "The remaining notes are on the crystal's structure and ground state.", "The crystal's relaxation moved far from the starting structure."]}, "run_times": {"this_property": ["r²SCAN single point with independent-particle optics (11 atoms, 200 k-points, 100-point k-mesh for the optics, 260 bands, k·p interpolation between the k-points): 72 s on 16 vCPUs (AMD EPYC)."]}}